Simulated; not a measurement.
{"formula": "CrCoRuGe", "space_group": "F-43m", "property": "relaxed structure and formation energy", "method": {"name": "r²SCAN", "program": "dft", "known_error": "On magnetic metals in our tests, it missed measured formation enthalpies by 0.08 eV per atom and volumes by 2% on average. Its competing phases and elements may have used any of our builds. Put on one zero, their energies agreed within 0.13 meV per atom in nine of ten, but about one magnetic run in fifty ended in another state."}, "notes": ["A learned potential took the relaxation's first steps, and DFT finished it. No distortion of lower symmetry was looked for, except any that an order of spins or orbitals brings, so the crystal may be unstable against one.", "The hull is built from a list of measured and predicted phases of these elements, in the same method. Most of those were relaxed by a learned potential and then loosely by DFT, which in a few left the potential's cell as it was.", "In our tests the cohesive energies of 22 transition metals missed by 0.4 eV per atom on average, and a compound carries its elements' errors in proportion.", "The states at the Fermi level are averaged over about 0.1 eV.", "Our list of phases has no other structure of this formula, so none was compared.", "r²SCAN puts the magnetic metals Cr, Fe and Co too low in energy beside many of their compounds, so one that has been made can seem unstable, most of all where that element is among its competing phases. In our tests, the formation energies of CoSb, Co₂P, Zr₂Co, HfCo₂, FeGe, FeSi and Cr₃Si lay about 0.1 to 0.2 eV per atom above measured ones, but those of Pt's alloys with Cr or Fe (CrPt₃, FePt, FePt₃ and Fe₃Pt) lay about as far below.", "r²SCAN can give a metal moments that are too large, or that the real one lacks, and can choose the wrong order."], "values": {"formation_energy_eV_per_atom": -0.119, "energy_above_hull_meV_per_atom": 80, "cohesive_energy_eV_per_atom": 4.72, "band_gap_eV": 0.0, "states_at_fermi_level_per_eV_per_atom": 0.55, "unenhanced_sommerfeld_coefficient_mJ_per_K2_per_mol_of_atoms": 1.29, "density_g_per_cm3": 9.43, "volume_Å3_per_atom": 12.54, "magnetic_order": "ferromagnetic", "kind_of_order_is_decided_in_this_method": true, "net_moment_μB_per_formula_unit": 3.03, "dimensions_of_bonding": 3, "is_polar": false, "nearest_neighbours_Å": {"Co–Ge": 2.53, "Cr–Co": 2.53, "Cr–Ru": 2.53}, "neighbours": {"Cr": "4 Co at 2.53 Å, 4 Ru at 2.53 Å and 6 Ge at 2.93 Å", "Co": "4 Cr at 2.53 Å, 4 Ge at 2.53 Å and 6 Ru at 2.93 Å", "Ru": "4 Cr at 2.53 Å, 4 Ge at 2.53 Å and 6 Co at 2.93 Å", "Ge": "4 Co at 2.53 Å, 4 Ru at 2.53 Å and 6 Cr at 2.93 Å"}, "lowest_mixture_of_other_formulas": [{"formula": "Co2CrGe", "space_group": "Fm-3m", "share_of_atoms": 0.5, "formation_energy_eV_per_atom": -0.097, "structure_is_from": "the Materials Project"}, {"formula": "Ru2CrGe", "space_group": "Fm-3m", "share_of_atoms": 0.5, "formation_energy_eV_per_atom": -0.301, "structure_is_from": "the Materials Project"}], "energy_above_that_mixture_meV_per_atom": 80}, "structure": {"cell": {"a": 5.854}, "sites": [["Cr", "4a", 0, 0, 0], ["Co", "4c", 0.25, 0.25, 0.25], ["Ru", "4d", 0.75, 0.75, 0.75], ["Ge", "4b", 0.5, 0.5, 0.5]], "relaxed_in": "r²SCAN", "before_relaxation": {"source": "a calculated one from the Open Quantum Materials Database", "space_group": "F-43m", "cell": {"a": 5.886}, "sites": [["Cr", "4a", 0, 0, 0], ["Co", "4c", 0.25, 0.25, 0.25], ["Ru", "4d", 0.75, 0.75, 0.75], ["Ge", "4b", 0.5, 0.5, 0.5]]}}, "notes_on_the_results": {"notes": ["The formation energy is relative to antiferromagnetic bcc Cr, ferromagnetic fcc Co (lower in r²SCAN than its usual form), hcp Ru and diamond Ge."]}, "run_times": {"relaxation_and_ground_state": ["The learned potential PET-OMat, first guess at the structure, which DFT may not use (4 atoms): 7 s on 4 vCPUs (AMD EPYC).", "r²SCAN single point, 8 runs: from 5 s (4 atoms, 1,024 k-points, light settings) to 19 s (16 atoms, 256 k-points, spin-polarised, light settings) on 4 vCPUs, summing to 83 s.", "r²SCAN single point, 6 runs (spin-polarised): from 11 s (16 atoms, 256 k-points, light settings) to 39 s (16 atoms, 1,024 k-points) on 16 vCPUs, summing to 2.7 min.", "r²SCAN relaxation (4 atoms, 9×9×9 k-mesh, spin-polarised, 4 steps): 10 s on 4 vCPUs (AMD EPYC).", "r²SCAN relaxation, 4 runs (spin-polarised): from 12 s (8 atoms, 392 k-points, 6 steps) to 31 s (16 atoms, 210 k-points, 6 steps) on 16 vCPUs (AMD EPYC), summing to 71 s.", "r²SCAN single point with band energies, 2 runs (4 atoms, 16×16×16 k-mesh, spin-polarised): 24 s (bands at 145 k-points) and 24 s (bands at 5 k-points) on 4 vCPUs.", "Together these used 73 vCPU-minutes."]}}